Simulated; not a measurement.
{"formula": "La2IrAgC", "space_group": "P4/mmm", "property": "electric field gradients and quadrupole couplings", "method": {"name": "r²SCAN", "program": "dft", "known_error": "These runs use's own PAW data, which differ from the ground state's."}, "notes": ["The gradients are for atoms at rest. Vzz is the tensor's principal value of largest size. A coupling is the size of eQVzz/h, for the isotope's tabulated quadrupole moment Q (Stone, IAEA, INDC(NDS)-0833, 2021).", "Spin–orbit coupling is left out, which can move the gradients at and beside Ir. In our tests it moved some heavy elements' by next to nothing, and Bi's in Bi₂Se₃ by over half."], "caution": "Some of these results are doubtful; see the notes after them.", "values": {"sites": {"La": {"Vzz_1e21_V_per_m2": -27.3, "asymmetry": 0.34, "isotope": "139La", "quadrupole_coupling_size_MHz": 136, "highest_NQR_line_MHz": 28.8}, "Ir": {"Vzz_1e21_V_per_m2": -69.0, "asymmetry": 0.0, "Vzz_axis": "along c (towards a neighbouring C)", "isotope": "191Ir", "quadrupole_coupling_size_MHz": 1362, "highest_NQR_line_MHz": 681}, "Ag": {"Vzz_1e21_V_per_m2": -3.97, "asymmetry": 0.0}, "C": {"Vzz_1e21_V_per_m2": -3.7, "asymmetry": 0.0}}}, "structure": {"cell": {"a": 5.396, "c": 3.863}, "sites": [["La", "2e", 0, 0.5, 0.5], ["Ir", "1a", 0, 0, 0], ["Ag", "1c", 0.5, 0.5, 0], ["C", "1b", 0, 0, 0.5]], "relaxed_in": "r²SCAN", "starting_structure": "a calculated one from the Open Quantum Materials Database"}, "ground_state": {"method": "r²SCAN", "program": "dft", "energy_above_hull_meV_per_atom": 0, "magnetic_order": "none"}, "notes_on_the_results": {"notes": ["By Löwdin's projections in the DFT code, Ir's d orbitals hold 7.74 electrons, and dxy + dx²−y² − (dxz + dyz)/2 − dz² is +0.61, with z along the axis of Vzz. These counts move charge from anions to cations, so they compare only between sites with like neighbours, and to about 0.03 electron. A positive imbalance makes Vzz more positive, but uneven p orbitals, which aren't counted, often outweigh it.", "The gradient at Ir is less sure than the known error says.", "At La, Ag and C, a coarser mesh of k-points may change the gradient by up to a quarter, or by 0.04 × 10²¹ V/m² where it is small."]}, "run_times": {"this_property": ["r²SCAN single point with electric field gradients (5 atoms, 3,388 k-points): 75 s on 4 vCPUs (Intel Xeon).", "r²SCAN single point with electric field gradients on a coarser k-mesh as a check (5 atoms, 1,620 k-points): 46 s on 4 vCPUs (Intel Xeon).", "r²SCAN single point (5 atoms, 784 k-points): 17 s on 4 vCPUs (AMD EPYC).", "Together these used 9.2 vCPU-minutes."]}}